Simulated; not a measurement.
{"formula": "Ti4NbIn5", "space_group": "P4/mmm", "property": "relaxed structure and formation energy", "method": {"name": "r²SCAN", "program": "dft", "known_error": "On alloys and other crystals with few anions or none in our tests, it missed measured formation enthalpies by 0.05 eV per atom and volumes by 1.5% on average. Its competing phases and elements may have used any of our builds. Put on one zero, their energies agreed within 0.13 meV per atom in nine of ten, but about one magnetic run in fifty ended in another state."}, "notes": ["A learned potential took the relaxation's first steps, and DFT finished it. No distortion of lower symmetry was looked for, except any that an order of spins or orbitals brings, so the crystal may be unstable against one.", "The hull is built from a list of measured and predicted phases of these elements, in the same method. Most of those were relaxed by a learned potential and then loosely by DFT, which in a few left the potential's cell as it was.", "In our tests the cohesive energies of 22 transition metals missed by 0.4 eV per atom on average, and a compound carries its elements' errors in proportion.", "The states at the Fermi level are averaged over about 0.1 eV.", "A label such as Ti1 counts that element's sites, in the structure's order.", "The formation energy is relative to ω-Ti (lower in r²SCAN than its usual form), bcc Nb and tetragonal In.", "Our list of phases has no other structure of this formula, so none was compared."], "caution": "Some of these results are doubtful; see the notes after them.", "values": {"formation_energy_eV_per_atom": -0.22, "energy_above_hull_meV_per_atom": 19, "cohesive_energy_eV_per_atom": 3.94, "band_gap_eV": 0.0, "states_at_fermi_level_per_eV_per_atom": 0.52, "unenhanced_sommerfeld_coefficient_mJ_per_K2_per_mol_of_atoms": 1.24, "density_g_per_cm3": 7.41, "volume_Å3_per_atom": 19.23, "magnetic_order": "antiferromagnetic", "kind_of_order_is_decided_in_this_method": true, "net_moment_μB_per_formula_unit": 0.0, "dimensions_of_bonding": 3, "is_polar": false, "nearest_neighbours_Å": {"In–In": 2.98, "Nb–Nb": 2.98, "Ti–Ti": 2.98}, "neighbours": {"Ti1": "4 Ti at 2.98 Å and 8 In at 3.02 Å [cuboctahedron]", "Ti2": "4 Ti at 2.98 Å and 8 In (4 at 3.01 and 4 at 3.02 Å) [cuboctahedron]", "Nb": "4 Nb at 2.98 Å and 8 In at 3.05 Å [cuboctahedron]", "In1": "4 In at 2.98 Å and 8 Ti at 3.02 Å [cuboctahedron]", "In2": "4 In at 2.98 Å, 4 Ti at 3.02 Å and 4 Nb at 3.05 Å [cuboctahedron]", "In3": "4 In at 2.98 Å and 8 Ti (4 at 3.01 and 4 at 3.02 Å) [cuboctahedron]"}, "lowest_mixture_of_other_formulas": [{"formula": "TiIn", "space_group": "P4/mmm", "share_of_atoms": 0.467, "formation_energy_eV_per_atom": -0.263, "structure_is_from": "the Materials Project"}, {"formula": "TiNbIn", "space_group": "P6_3/mmc", "share_of_atoms": 0.3, "formation_energy_eV_per_atom": -0.193, "structure_is_by_analogy": true}, {"formula": "Ti2In5", "space_group": "P4/mbm", "share_of_atoms": 0.233, "formation_energy_eV_per_atom": -0.251, "structure_is_from": "the Materials Project"}], "energy_above_that_mixture_meV_per_atom": 19}, "structure": {"cell": {"a": 2.975, "c": 21.723}, "sites": [["Ti", "2g", 0, 0, 0.2018], ["Ti", "2g", 0, 0, 0.4006], ["Nb", "1a", 0, 0, 0], ["In", "1d", 0.5, 0.5, 0.5], ["In", "2h", 0.5, 0.5, 0.1019], ["In", "2h", 0.5, 0.5, 0.3012]], "relaxed_in": "r²SCAN", "before_relaxation": {"source": "a calculated one from the Alexandria database", "space_group": "P4/mmm", "cell": {"a": 2.989, "c": 21.565}, "sites": [["Ti", "2g", 0, 0, 0.2031], ["Ti", "2g", 0, 0, 0.4003], ["Nb", "1a", 0, 0, 0], ["In", "1d", 0.5, 0.5, 0.5], ["In", "2h", 0.5, 0.5, 0.1027], ["In", "2h", 0.5, 0.5, 0.3016]]}}, "notes_on_the_results": {"notes": ["Only some starts reach its moments, and DFT often gives such a metal moments that the real one lacks, so this one's may not be real."]}, "run_times": {"relaxation_and_ground_state": ["The learned potential PET-MAD, first guess at the structure, which DFT may not use (10 atoms): 13 s on 4 vCPUs (Intel Xeon).", "r²SCAN single point, 19 runs: from 9 s (10 atoms, 200 k-points, light settings) to 75 s (10 atoms, 162 k-points, spin-polarised, light settings) on 4 vCPUs (AMD EPYC), summing to 7.6 min.", "r²SCAN single point, 19 runs (spin-polarised): from 10 s to 34 s (both of those: 20 atoms, 98 k-points, light settings) on 16 vCPUs (AMD EPYC), summing to 6.8 min.", "r²SCAN relaxation, 5 runs (spin-polarised, 5 steps): from 17 s to 22 s (both of those: 10 atoms, 196 k-points) on 16 vCPUs (AMD EPYC), summing to 97 s.", "r²SCAN single point with band energies (20 atoms, 288 k-points, bands at 73 k-points, spin-polarised): 43 s on 16 vCPUs (AMD EPYC).", "Together these used 3.0 vCPU-hours."]}}